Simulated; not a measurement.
{"formula": "CoMnAlO4", "space_group": "P4_122", "property": "effective masses", "method": {"name": "r²SCAN+U without spin–orbit coupling or phonons, as the bare bands' conductivity masses, averaged over each edge's carriers at 300 K", "program": "The DFT code and BoltzTraP2 26.3.1"}, "notes": ["A carrier's mass is the harmonic mean over directions.", "The distance to the next band is the least at one k-point, among the states within 0.1 eV of the edge.", "A density-of-states mass is that of one band with both spins which would hold as many carriers.", "The moments are held in their order, which a real crystal may have lost at 300 K. Another order, even of nearly the same energy, can halve or double a heavy mass.", "These masses can depend strongly on the U, and with the same U two codes differed by a quarter in one of our tests. Real carriers in such a crystal may hop as small polarons, which are left out.", "Coordinates of k are in the reciprocal axes of the conventional cell.", "The remaining notes are on the crystal's structure and ground state.", "In our tests on oxides, the gap in r²SCAN with a U missed measured ones by 0.5 eV on average, and was about as often too wide as too narrow.", "r²SCAN+U can choose the wrong magnetic order, or give one to a crystal that really has none."], "caution": "Some of these results are doubtful; see the notes after them.", "structure": {"cell": {"a": 5.731, "c": 8.635}, "sites": [["Co", "4c", 0.2484, 0.2484, 0.375], ["Mn", "4a", 0, 0.2575, 0], ["Al", "4b", 0.5, 0.2561, 0], ["O", "8d", 0.0379, 0.2567, 0.749], ["O", "8d", 0.2587, 0.4819, 0.9788]], "relaxed_in": "r²SCAN+U (U = 2.3 eV on Co and 1.7 eV on Mn)", "starting_structure": "a calculated one from the Open Quantum Materials Database"}, "values": {"electron_mass_mₑ": 1.3, "electron_masses_by_direction_mₑ": {"in the ab plane": 0.88, "along c": 14}, "electron_density_of_states_mass_mₑ": 1.7, "effective_density_of_conduction_states_at_300_K_per_cm3": 5.6e+19, "conduction_bottom_at": "near k = (0.5, 0.5, 0.38)", "distance_to_the_next_conduction_band_of_its_spin_eV": 0.0, "distance_to_the_conduction_bottom_of_the_other_spin_eV": 2.06, "hole_mass_mₑ": 3.4, "hole_masses_by_direction_mₑ": {"in the ab plane": 8.4, "along c": 1.6}, "hole_density_of_states_mass_mₑ": 2.4, "effective_density_of_valence_states_at_300_K_per_cm3": 9.2e+19, "valence_top_at": "M", "distance_to_the_next_valence_band_of_its_spin_eV": 0.14, "distance_to_the_valence_top_of_the_other_spin_eV": 1.42}, "ground_state": {"method": "r²SCAN+U", "program": "dft", "energy_above_hull_meV_per_atom": 16, "magnetic_order": "ferrimagnetic"}, "notes_on_the_results": {"notes": ["The gap of these bands, 0.58 eV, is well under HSE06's, 1.89, but HSE06 can overstate the gaps of such compounds, so either may be the nearer.", "The real crystal may be a metal, without these band edges."], "on_the_method": {"known_error": "We have no test on magnets or on bands as narrow as its holes', whose masses depend strongly on the functional and the U, and whose real carriers often hop as small polarons."}}, "run_times": {"this_property": ["r²SCAN+U single point with band energies, 6 runs (28 atoms, 150 k-points, spin-polarised): from 25 s (bands at 1 k-point) to 2.9 min (bands at 320 k-points) on 16 vCPUs (AMD EPYC), summing to 9.4 min.", "BoltzTraP2, band interpolation and Boltzmann transport (28 atoms, 8 bands, 399 irreducible k-points): 4 s on 4 vCPUs (AMD EPYC).", "Together these used 2.5 vCPU-hours."]}}